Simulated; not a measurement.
{"formula": "TiZn", "space_group": "P4/mmm", "property": "plasma frequency and Fermi velocity", "method": {"name": "r²SCAN", "program": "The DFT code and BoltzTraP2 26.3.1", "known_error": "In our tests on 28 metals, its plasma frequencies missed the measured ones by 13% in the median and were mostly too high, most of all in the magnets Fe and FeSn, at 1.7 and 2.6 times the measured."}, "notes": ["BoltzTraP2 interpolated the bands from 315 irreducible k-points. The sums over the Fermi surface are at 300 K, without spin–orbit coupling. The plasma frequency is Drude's, unscreened. All electrons are taken to have one mean free path λ, which isn't calculated. Correlations that make electrons heavier are left out.", "These are the figures of the magnetic order that is given, and can change much with that order.", "The remaining notes are on the crystal's structure and ground state.", "r²SCAN can give a metal moments that are too large, or that the real one lacks, and can choose the wrong order."], "values": {"plasma_frequency_eV": 4.75, "rms_fermi_velocity_1e5_m_per_s": 5.15, "resistivity_times_mean_free_path_1e-16_ohm_m2": 11.5, "lowest_plasma_frequency_eV": 3.81, "highest_plasma_frequency_eV": 5.16, "resistivity_times_mean_free_path_along_best_axis_1e-16_ohm_m2": 9.76, "resistivity_times_mean_free_path_along_worst_axis_1e-16_ohm_m2": 18.3}, "structure": {"cell": {"a": 2.822, "c": 3.858}, "sites": [["Ti", "1a", 0, 0, 0], ["Zn", "1d", 0.5, 0.5, 0.5]], "relaxed_in": "r²SCAN", "starting_structure": "a calculated one from the Open Quantum Materials Database"}, "ground_state": {"method": "r²SCAN", "program": "dft", "energy_above_hull_meV_per_atom": 0, "magnetic_order": "antiferromagnetic"}, "notes_on_the_results": {"notes": ["The plasma frequency is 5.16 eV in the ab plane and 3.81 along c, with a root mean square of 4.75. On their own k-mesh, these sums have 0.50 states per eV and atom at the Fermi level.", "The resistivity times λ is 9.76 × 10⁻¹⁶ Ω m² in the ab plane and 18.3 along c, with a harmonic mean of 11.5.", "The remaining notes are on the crystal's structure and ground state.", "The crystal's relaxation began in space group Cmmm with 2 atoms in the primitive cell, and ended within 0.03 Å of the higher symmetry of space group P4/mmm."]}, "run_times": {"this_property": ["r²SCAN single point with band energies, 3 runs (4 atoms, 3,456 k-points, spin-polarised): from 10 s (bands at 126 k-points) to 15 s (bands at 315 k-points) on 16 vCPUs (Intel Xeon), summing to 38 s.", "BoltzTraP2, band interpolation and Boltzmann transport, 2 runs (4 atoms, 8 bands): 8 s (126 irreducible k-points) and 8 s (315 irreducible k-points) on 4 vCPUs (AMD EPYC).", "Together these used 11 vCPU-minutes."]}}